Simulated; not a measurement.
{"material": "amorphous Si₀.₈Al₀.₂O₁.₃₈N₀.₃₅ on 4H-SiC", "family": "amorphous insulators on GaN and silicon carbide", "design": {"channel": "4H-SiC", "host": "Si", "guest": "Al", "share": 0.2, "nitrogen": 0.2}, "what": "band alignment of amorphous Si₀.₈Al₀.₂O₁.₃₈N₀.₃₅ on 4H-SiC(0001)", "method": "The line-up is the mean of 10 stacks in r²SCAN, and the insulator's edges are the median of 6 vibrating cells in dielectric-dependent PBE0. All were quenched with the learned potential PET-MAD. The channel's edges are HSE06's, with spin–orbit coupling. The code is our DFT code, but for the channel's lattice and spin–orbit shift and the permittivity, which are VASP's. The interfaces are abrupt, with no interlayer. A stack has a gap if r²SCAN gives it over 0.3 eV at its one k-point. The others are averaged in, and the barriers are unsound if they are the majority. The optical permittivity is from r²SCAN in VASP.", "check_against_measurements": {"summary": "Barriers for holes were compared with 18 photoemission values from three groups, mostly of simple oxides on GaN. A change of insulator within one group's values was 0.63 eV off, against 1.03 eV for predicting no change, but among the metal oxides alone it was hardly better than predicting no change. Barriers for electrons failed the same check (1.6 eV off, no better than no change), and oxynitrides, the interface's own dipole and the other properties are unchecked.", "properties": {"barrier for holes": {"bar": "missed, with an error in a change of 0.63 eV, where 0.5 was allowed and predicting no change gives 1.03", "least_change_taken_as_resolved": "0.65 eV"}}, "failed": {"barrier for electrons": "an error in a change of 1.63 eV, against a bar of 0.50 and 1.60 for predicting no change"}}, "known_limit": "Against 12 measured cases on GaN and SiC, ten of this method's conduction edges were within about 0.8 eV, as often high as low. MgO's was about 3 eV too low, and that of an oxide of Al and Ti 1.5 eV too high. So a change in the barrier for electrons between insulators was no better than predicting none.", "caveats": ["By our own rule, a cell is partly crystallised if its cations' strongest Bragg peak is over half a perfect crystal's. Glassy ones have 0.15 to 0.4 of it, and some lie between.", "The hybrid's gaps of these glasses can miss those of real films by about 2 eV either way. Silica's is 9.9 eV against a measured 8.9 (Afanas'ev and Stesmans, 2000), and MgO's barriers on GaN are 2.3 eV for holes and 0.1 for electrons, against a measured 1.2 and 2.8 (Supardan and colleagues, 2019)."], "against_photoemission": "This very pair wasn't compared. In the check's SiO₂ on 4H-SiC, the insulator's conduction edge over the channel's valence edge is 0.13 eV above one group's measured value, and the barrier for holes is 0.88 eV above one group's measured value. Nitrogen moves the valence edge, and this design may miss by another amount.", "percent_of_stacks_with_a_gap": 100.0, "channel_gap_ev": 3.137, "values": {"electron_barrier_ev": 2.269, "hole_barrier_ev": 2.075, "insulator_gap_ev": 7.481, "density_g_cm3": 2.407, "optical_permittivity": 2.462}, "standard_errors_of_sampling": {"electron_barrier_ev": 0.246, "hole_barrier_ev": 0.212, "insulator_gap_ev": 0.189, "density_g_cm3": 0.044, "optical_permittivity": 0.029}, "partly_crystallised_but_counted_with_the_rest": {"stacks": "0 of 10", "cells_of_the_glass": "0 of 6"}, "definitions": "The barrier for holes is the channel's valence edge less the insulator's, and that for electrons is the insulator's conduction edge less the channel's. By our own rule, the glass's valence edge passes over one filled level for every 20 anions, which in oxides usually puts it 0.2 to 0.7 eV under the highest, and with nitrogen can put it further. Its conduction edge passes over up to as many empty levels that are spread over fewer than ten atoms.", "run_times": ["r²SCAN and HSE06 on the channel's crystal in our DFT code (8 atoms): 8 s on 16 vCPUs (Intel Xeon).", "melt, quench and vibrations of the glass with PET-MAD, 6 runs (120 atoms): 2,501 to 3,074 s each on 4 vCPUs (AMD EPYC).", "r²SCAN relaxation of the glass in our DFT code, 6 runs (120 atoms): 108 to 483 s each on 16 vCPUs (AMD EPYC, Intel Xeon).", "levels of the glass in our DFT code, once with HSE06 and twice with dielectric-dependent PBE0, 6 runs (120 atoms): 172 to 740 s each on 16 vCPUs (AMD EPYC, Intel Xeon).", "melt and quench of the insulator on the channel with PET-MAD, 10 runs (288 atoms): 874 to 2,252 s each on 16 vCPUs (AMD EPYC, Intel Xeon).", "r²SCAN relaxation of the stack in our DFT code, 10 runs (384 atoms): 168 to 975 s each on 16 vCPUs (AMD EPYC, Intel Xeon)."]}